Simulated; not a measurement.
{"formula": "La5Cu2Ge", "space_group": "I4/mcm", "property": "orbital make-up of the electronic states", "method": {"name": "r²SCAN, with Löwdin's projections of the states", "program": "our DFT code", "known_error": "In our tests on 61 crystals, our DFT code and VASP agreed within 0.05 eV on a centre and 1 point on a share nine times in ten, but another choice of orbitals often changes a share by 10 to 60% of itself, and typically moves a centre by 0.1 eV, or by 0.3 for an early metal's d and 0.7 for a metal's p."}, "notes": ["Our DFT code projects the states on free atoms' orbitals, made orthogonal by Löwdin's method, and our own script averages over energy, so counts and shares are approximate.", "A shell's centre is the mean energy of the middle 80% of its filled states, over all its element's atoms, and its marks are the means around their 10% and 90% points. Its count includes its share of the bonds, so a formally empty shell has one too.", "Energies are from the Fermi level, and states are counted down to −12 eV, or −17 for La 5d, Ge 4s and Ge 4p. A shell may have gaps between its marks, so its centre is a mean and needn't be a level. Weight in a distant band can pull a mark far out, and the centre too.", "Densities of states are of both spins, and are converged to about 5%, except beside narrow peaks and in dips. Those at the Fermi level are averaged over about 0.1 eV, so beside a steep edge they take in its tail.", "The rest of the states lies in shells that aren't named, such as most elements' outer s, or in no orbital, as between the atoms. Most metals' empty p shells aren't projected on, so their neighbours' counts and shares take in part of that weight.", "The d shell of La is wide enough to take in part of the neighbours' states, so its weight in the filled states and at the Fermi level can be too high.", "The f shell of La is empty in the free atom, so its count is mixed in from other states, and its weight in the filled states and at the Fermi level depends much on the projection."], "caution": "The crystal's structure or ground state is in some doubt; see the notes after the results.", "values": {"filled_shells": {"La 5d": {"electrons_per_atom": 2.3, "centre_eV": -1.47, "lower_mark_eV": -4.0, "upper_mark_eV": -0.2}, "La 4f": {"electrons_per_atom": 0.1, "centre_eV": -1.17, "lower_mark_eV": -3.3, "upper_mark_eV": -0.1}, "Cu 3d": {"electrons_per_atom": 9.6, "centre_eV": -3.21, "lower_mark_eV": -3.5, "upper_mark_eV": -2.8}, "Ge 4s": {"electrons_per_atom": 1.4, "centre_eV": -7.94, "lower_mark_eV": -8.1, "upper_mark_eV": -7.2}, "Ge 4p": {"electrons_per_atom": 3.0, "centre_eV": -1.79, "lower_mark_eV": -2.6, "upper_mark_eV": -0.7}}, "states_at_the_fermi_level_per_eV_per_atom": 0.99, "mean_states_per_eV_per_atom_in_ranges_from_the_fermi_level": {"−1.5 to 0 eV": 0.79, "−0.3 to 0 eV": 0.96, "0 to 0.3 eV": 1.11, "0 to 1.5 eV": 1.25}, "shares_at_the_fermi_level_percent": {"La 5d": 72, "La 4f": 8, "Ge 4p": 4, "Cu 3d": 3, "Ge 4s": 1, "the rest": 13}, "states_at_the_fermi_level_per_eV_per_atom_of_its_element": {"La 5d": 1.13, "La 4f": 0.12, "Cu 3d": 0.12, "Ge 4s": 0.04, "Ge 4p": 0.29}}, "structure": {"cell": {"a": 8.25, "c": 13.03}, "sites": [["La", "4c", 0, 0, 0], ["La", "16l", 0.1624, 0.6624, 0.1471], ["Cu", "8h", 0.3786, 0.8786, 0], ["Ge", "4a", 0, 0, 0.25]], "relaxed_in": "r²SCAN", "starting_structure": "a calculated one from the Alexandria database"}, "ground_state": {"method": "r²SCAN", "program": "our DFT code", "energy_above_hull_meV_per_atom": 45, "magnetic_order": "ferromagnetic", "kind_of_order_is_decided_in_this_method": false}, "notes_on_the_results": {"notes": ["Within 1.5 eV of the Fermi level the density of states, per eV and atom and averaged over about 0.1 eV, is highest (1.53) at +0.70 eV. Within 1.5 eV of the Fermi level it is lowest (0.26) at −1.45 eV.", "The remaining notes are on the crystal's structure and ground state.", "The magnetic order is undecided, since the lowest states are too close to rank with confidence. DFT often gives a metal weak moments that the real one lacks, so this one's may not be real."]}, "run_times": {"this_property": ["Our DFT code, r²SCAN single point with density of states (16 atoms, 6×6×6 k-mesh, 10×10×10 k-mesh for the density of states, spin-polarised): 86 s on 16 vCPUs (AMD EPYC)."]}}